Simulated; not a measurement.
{"formula": "KBeP", "space_group": "Pnma", "property": "electric field gradients and quadrupole couplings", "method": {"name": "r²SCAN", "program": "dft", "known_error": "In our tests on 74 crystals, 83 quadrupole couplings of various elements lay typically 10% from the measured ones, and within 25% four times in five, though small ones can be far off."}, "notes": ["The gradients are for atoms at rest. Vzz is the tensor's principal value of largest size. A coupling is the size of eQVzz/h, for the isotope's tabulated quadrupole moment Q (Stone, IAEA, INDC(NDS)-0833, 2021).", "The remaining notes are on the crystal's structure and ground state.", "The gap in r²SCAN is typically 20 to 30% too narrow, by our tests."], "caution": "Some of these results are doubtful; see the notes after them.", "structure": {"cell": {"a": 6.022, "b": 3.714, "c": 12.156}, "sites": [["K", "4c", 0.0941, 0.25, 0.161], ["Be", "4c", 0.066, 0.25, 0.4651], ["P", "4c", 0.3557, 0.25, 0.892]], "relaxed_in": "r²SCAN", "starting_structure": "a calculated one from the Open Quantum Materials Database"}, "values": {"sites": {"K": {"Vzz_1e21_V_per_m2": 0.87, "asymmetry": 0.98, "isotope": "39K", "quadrupole_coupling_size_MHz": 1.26, "highest_NQR_line_MHz": 0.726}, "Be": {"Vzz_1e21_V_per_m2": 0.9, "asymmetry": 0.22, "isotope": "9Be", "quadrupole_coupling_size_MHz": 1.15, "highest_NQR_line_MHz": 0.577}, "P": {"Vzz_1e21_V_per_m2": 2.17, "asymmetry": 0.18}}}, "ground_state": {"method": "r²SCAN", "program": "dft", "energy_above_hull_meV_per_atom": 0, "magnetic_order": "none"}, "notes_on_the_results": {"notes": ["Where the asymmetry is near 1, Vzz's sign and axis say little."]}, "run_times": {"this_property": ["r²SCAN single point with electric field gradients (12 atoms, 162 k-points): 15 s on 4 vCPUs (Intel Xeon)."]}}